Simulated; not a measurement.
{"formula": "KNaBeH4", "space_group": "P6_3", "property": "spin–orbit splittings at the band edges", "method": {"name": "r²SCAN with spin–orbit coupling", "program": "dft", "known_error": "In our tests on 11 semiconductors with no atom heavier than tellurium, r²SCAN's split-off energies were typically 5% under the measured ones (in Carrier and Wei, arXiv:cond-mat/0403409), while its gaps are usually too narrow, and its spin splittings have had only one test against measurement (Sakano et al., arXiv:1205.3005)."}, "notes": ["The bands, and so the gap, were made self-consistent with spin–orbit coupling, with no atom moved.", "The remaining notes are on the crystal's structure and ground state.", "The gap in r²SCAN is typically 20 to 30% too narrow, by our tests."], "structure": {"cell": {"a": 5.089, "c": 8.713}, "sites": [["K", "2a", 0, 0, 0], ["Na", "2b", "1/3", "2/3", 0.2241], ["Be", "2b", "1/3", "2/3", 0.8045], ["H", "2b", "1/3", "2/3", 0.9718], ["H", "6c", 0.1185, 0.7511, 0.7514]], "relaxed_in": "r²SCAN", "starting_structure": "a calculated one, made by putting other elements into a structure from the Materials Project or the Crystallography Open Database and relaxing it with the learned potential PET-OMat"}, "values": {"r²SCAN_gap_without_the_coupling_eV": 4.91, "r²SCAN_gap_with_the_coupling_eV": 4.91, "valence_top_at": "Γ", "conduction_bottom_at": "M", "valence_spin_splitting_meV": 0, "valence_spin_splitting_coefficient_α_eV_Å": "under 0.05", "conduction_spin_splitting_meV": 0, "conduction_spin_splitting_coefficient_α_eV_Å": "under 0.05"}, "ground_state": {"method": "r²SCAN", "program": "dft", "energy_above_hull_meV_per_atom": 29, "magnetic_order": "none"}, "notes_on_the_results": {"notes": ["Without the coupling, neither edge is a threefold level that lies clear of the other bands, so no split-off energy is given.", "Spins at the valence edge: the band's two branches lie within 1 meV of each other. Near Γ they have no splitting that is linear in k, or one with a coefficient under 0.05 eV Å. The fit gives about 0.022, which is too small to be resolved here.", "Spins at the conduction edge: the band's two branches lie within 1 meV of each other. Near M they have no splitting that is linear in k, or one with a coefficient under 0.05 eV Å."]}, "run_times": {"this_property": ["r²SCAN+SOC single point with band energies (14 atoms, 75 k-points, with a search for the band edges over many further k-points): 9 s on 16 vCPUs (Intel Xeon)."]}}